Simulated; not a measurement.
{"formula": "Ti2VO2(PO4)2", "space_group": "P2_1/c", "property": "infrared spectrum", "method": {"name": "r²SCAN+U (U = 1.4 eV on Ti and 1 eV on V), from the harmonic vibrations at Γ and the Born charges, with those charges from Berry phases, and with the electronic permittivity in HSE06", "program": "dft", "known_error": "In our tests of r²SCAN on 200 measured infrared and Raman lines of 41 crystals, half of the frequencies were within 1.6% and nine in ten within 7%, soft ones worst, but no intensity was compared with a measurement; none of those tests was on a magnet."}, "notes": ["In our tests HSE06's electronic permittivity was 5% below the measured one in MnO, and 7 to 25% below PBEsol+U's in four oxides.", "By symmetry, the optical modes are 21Ag + 21Bg, seen in Raman spectra alone; and 23Au + 22Bu, seen in infrared spectra alone.", "Only a few kinds of bond are examined in naming a mode's motion, so it may also stretch others.", "The lines are at their harmonic, transverse frequencies. Stability away from Γ wasn't calculated. Intensities are areas, averaged over directions and for a mole of the formula as it's written. A relative one has the largest as 100, and is null where symmetry forbids the line. Brackets give the direction of the field that is absorbed. Only the main shares of the kinetic energy are given.", "The remaining notes are on the crystal's structure and ground state.", "In our tests on oxides, the gap in r²SCAN with a U missed measured ones by 0.5 eV on average, and was about as often too wide as too narrow.", "r²SCAN+U can choose the wrong magnetic order, or give one to a crystal that really has none."], "caution": "Some of these results are doubtful; see the notes after them.", "values": {"infrared_active_lines": 45, "strongest_line_cm-1": 1021, "its_intensity_km_per_mol": 2617, "total_intensity_km_per_mol": 20514, "highest_polar_longitudinal_frequency_cm-1": 1230, "lines": [{"frequency_cm-1": 115, "symmetry": "Bg", "relative_intensity": null, "raman_active": true, "kinetic_energy": "O 90%", "motion": "turns PO₄ groups"}, {"frequency_cm-1": 122, "symmetry": "Ag", "relative_intensity": null, "raman_active": true, "kinetic_energy": "O 65%, Ti 29%"}, {"frequency_cm-1": 123, "symmetry": "Au (∥ b)", "relative_intensity": 0, "raman_active": false, "kinetic_energy": "O 66%, V 24%"}, {"frequency_cm-1": 145, "symmetry": "Au (∥ b)", "relative_intensity": 0, "raman_active": false, "kinetic_energy": "O 55%, V 26%, Ti 17%"}, {"frequency_cm-1": 149, "symmetry": "Ag", "relative_intensity": null, "raman_active": true, "kinetic_energy": "O 60%, Ti 33%"}, {"frequency_cm-1": 149, "symmetry": "Bu (⊥ b)", "relative_intensity": 0, "raman_active": false, "kinetic_energy": "O 62%, Ti 30%"}, {"frequency_cm-1": 152, "symmetry": "Bg", "relative_intensity": null, "raman_active": true, "kinetic_energy": "O 59%, Ti 25%, P 16%"}, {"frequency_cm-1": 155, "symmetry": "Ag", "relative_intensity": null, "raman_active": true, "kinetic_energy": "O 75%, P 16%"}, {"frequency_cm-1": 175, "symmetry": "Au (∥ b)", "relative_intensity": 0, "raman_active": false, "kinetic_energy": "O 46%, V 27%, P 15%"}, {"frequency_cm-1": 176, "symmetry": "Bg", "relative_intensity": null, "raman_active": true, "kinetic_energy": "O 92%", "motion": "turns PO₄ groups"}, {"frequency_cm-1": 185, "symmetry": "Bu (⊥ b)", "relative_intensity": 1, "raman_active": false, "kinetic_energy": "O 63%, V 25%"}, {"frequency_cm-1": 185, "symmetry": "Ag", "relative_intensity": null, "raman_active": true, "kinetic_energy": "Ti 50%, O 41%"}, {"frequency_cm-1": 199, "symmetry": "Bu (⊥ b)", "relative_intensity": 20, "raman_active": false, "kinetic_energy": "O 45%, V 31%, Ti 19%"}, {"frequency_cm-1": 209, "symmetry": "Ag", "relative_intensity": null, "raman_active": true, "kinetic_energy": "O 74%, P 22%", "motion": "shifts PO₄ groups"}, {"frequency_cm-1": 210, "symmetry": "Bg", "relative_intensity": null, "raman_active": true, "kinetic_energy": "O 60%, P 21%, Ti 19%", "motion": "shifts PO₄ groups"}, {"frequency_cm-1": 214, "symmetry": "Au (∥ b)", "relative_intensity": 0, "raman_active": false, "kinetic_energy": "O 56%, V 30%"}, {"frequency_cm-1": 221, "symmetry": "Au (∥ b)", "relative_intensity": 1, "raman_active": false, "kinetic_energy": "O 72%"}, {"frequency_cm-1": 225, "symmetry": "Bu (⊥ b)", "relative_intensity": 3, "raman_active": false, "kinetic_energy": "V 42%, O 32%, Ti 23%"}, {"frequency_cm-1": 230, "symmetry": "Bg", "relative_intensity": null, "raman_active": true, "kinetic_energy": "O 64%, Ti 31%"}, {"frequency_cm-1": 241, "symmetry": "Bu (⊥ b)", "relative_intensity": 2, "raman_active": false, "kinetic_energy": "O 56%, V 30%"}, {"frequency_cm-1": 244, "symmetry": "Ag", "relative_intensity": null, "raman_active": true, "kinetic_energy": "Ti 55%, O 43%"}, {"frequency_cm-1": 250, "symmetry": "Au (∥ b)", "relative_intensity": 5, "raman_active": false, "kinetic_energy": "O 59%, Ti 21%, V 20%"}, {"frequency_cm-1": 260, "symmetry": "Au (∥ b)", "relative_intensity": 0, "raman_active": false, "kinetic_energy": "V 57%, O 33%"}, {"frequency_cm-1": 264, "symmetry": "Bu (⊥ b)", "relative_intensity": 0, "raman_active": false, "kinetic_energy": "O 50%, Ti 29%"}, {"frequency_cm-1": 268, "symmetry": "Ag", "relative_intensity": null, "raman_active": true, "kinetic_energy": "O 83%, Ti 16%"}, {"frequency_cm-1": 286, "symmetry": "Bu (⊥ b)", "relative_intensity": 13, "raman_active": false, "kinetic_energy": "O 81%"}, {"frequency_cm-1": 287, "symmetry": "Bg", "relative_intensity": null, "raman_active": true, "kinetic_energy": "O 71%, P 17%"}, {"frequency_cm-1": 295, "symmetry": "Bg", "relative_intensity": null, "raman_active": true, "kinetic_energy": "O 66%, Ti 28%"}, {"frequency_cm-1": 296, "symmetry": "Au (∥ b)", "relative_intensity": 0, "raman_active": false, "kinetic_energy": "O 81%"}, {"frequency_cm-1": 305, "symmetry": "Bu (⊥ b)", "relative_intensity": 8, "raman_active": false, "kinetic_energy": "O 44%, V 43%"}, {"frequency_cm-1": 312, "symmetry": "Ag", "relative_intensity": null, "raman_active": true, "kinetic_energy": "O 64%, P 23%", "motion": "shifts PO₄ groups"}, {"frequency_cm-1": 319, "symmetry": "Au (∥ b)", "relative_intensity": 2, "raman_active": false, "kinetic_energy": "O 51%, Ti 40%"}, {"frequency_cm-1": 323, "symmetry": "Bu (⊥ b)", "relative_intensity": 19, "raman_active": false, "kinetic_energy": "O 64%, Ti 33%"}, {"frequency_cm-1": 323, "symmetry": "Bg", "relative_intensity": null, "raman_active": true, "kinetic_energy": "O 71%, Ti 24%"}, {"frequency_cm-1": 340, "symmetry": "Ag", "relative_intensity": null, "raman_active": true, "kinetic_energy": "O 92%"}, {"frequency_cm-1": 342, "symmetry": "Au (∥ b)", "relative_intensity": 0, "raman_active": false, "kinetic_energy": "O 62%, V 21%"}, {"frequency_cm-1": 343, "symmetry": "Bu (⊥ b)", "relative_intensity": 46, "raman_active": false, "kinetic_energy": "O 56%, Ti 26%, V 15%"}, {"frequency_cm-1": 350, "symmetry": "Bg", "relative_intensity": null, "raman_active": true, "kinetic_energy": "O 73%, Ti 23%"}, {"frequency_cm-1": 354, "symmetry": "Ag", "relative_intensity": null, "raman_active": true, "kinetic_energy": "O 79%"}, {"frequency_cm-1": 357, "symmetry": "Bu (⊥ b)", "relative_intensity": 29, "raman_active": false, "kinetic_energy": "O 64%, V 24%"}, {"frequency_cm-1": 373, "symmetry": "Au (∥ b)", "relative_intensity": 0, "raman_active": false, "kinetic_energy": "O 74%, Ti 16%"}, {"frequency_cm-1": 373, "symmetry": "Ag", "relative_intensity": null, "raman_active": true, "kinetic_energy": "O 70%, Ti 27%"}, {"frequency_cm-1": 381, "symmetry": "Bg", "relative_intensity": null, "raman_active": true, "kinetic_energy": "O 88%"}, {"frequency_cm-1": 386, "symmetry": "Bu (⊥ b)", "relative_intensity": 3, "raman_active": false, "kinetic_energy": "O 76%, V 20%"}, {"frequency_cm-1": 391, "symmetry": "Bg", "relative_intensity": null, "raman_active": true, "kinetic_energy": "O 68%, Ti 29%"}, {"frequency_cm-1": 392, "symmetry": "Au (∥ b)", "relative_intensity": 57, "raman_active": false, "kinetic_energy": "Ti 52%, O 40%"}, {"frequency_cm-1": 393, "symmetry": "Bu (⊥ b)", "relative_intensity": 9, "raman_active": false, "kinetic_energy": "O 83%", "motion": "bends PO₄ groups"}, {"frequency_cm-1": 396, "symmetry": "Ag", "relative_intensity": null, "raman_active": true, "kinetic_energy": "O 94%", "motion": "bends PO₄ groups"}, {"frequency_cm-1": 414, "symmetry": "Au (∥ b)", "relative_intensity": 0, "raman_active": false, "kinetic_energy": "O 62%, V 28%"}, {"frequency_cm-1": 420, "symmetry": "Bg", "relative_intensity": null, "raman_active": true, "kinetic_energy": "O 56%, Ti 44%"}, {"frequency_cm-1": 439, "symmetry": "Au (∥ b)", "relative_intensity": 6, "raman_active": false, "kinetic_energy": "O 63%, Ti 24%"}, {"frequency_cm-1": 455, "symmetry": "Ag", "relative_intensity": null, "raman_active": true, "kinetic_energy": "O 92%", "motion": "bends PO₄ groups"}, {"frequency_cm-1": 469, "symmetry": "Au (∥ b)", "relative_intensity": 3, "raman_active": false, "kinetic_energy": "O 85%", "motion": "bends PO₄ groups"}, {"frequency_cm-1": 481, "symmetry": "Bg", "relative_intensity": null, "raman_active": true, "kinetic_energy": "O 78%", "motion": "bends PO₄ groups"}, {"frequency_cm-1": 489, "symmetry": "Bu (⊥ b)", "relative_intensity": 13, "raman_active": false, "kinetic_energy": "O 80%", "motion": "bends PO₄ groups"}, {"frequency_cm-1": 555, "symmetry": "Au (∥ b)", "relative_intensity": 3, "raman_active": false, "kinetic_energy": "O 65%, P 30%", "motion": "bends PO₄ groups"}, {"frequency_cm-1": 576, "symmetry": "Bu (⊥ b)", "relative_intensity": 10, "raman_active": false, "kinetic_energy": "O 64%, P 25%", "motion": "bends PO₄ groups"}, {"frequency_cm-1": 579, "symmetry": "Bg", "relative_intensity": null, "raman_active": true, "kinetic_energy": "O 69%, P 31%", "motion": "bends PO₄ groups"}, {"frequency_cm-1": 584, "symmetry": "Ag", "relative_intensity": null, "raman_active": true, "kinetic_energy": "O 71%, P 23%", "motion": "bends PO₄ groups"}, {"frequency_cm-1": 597, "symmetry": "Bu (⊥ b)", "relative_intensity": 20, "raman_active": false, "kinetic_energy": "O 60%, P 33%", "motion": "bends PO₄ groups"}, {"frequency_cm-1": 610, "symmetry": "Ag", "relative_intensity": null, "raman_active": true, "kinetic_energy": "O 63%, P 27%", "motion": "bends PO₄ groups"}, {"frequency_cm-1": 617, "symmetry": "Bg", "relative_intensity": null, "raman_active": true, "kinetic_energy": "O 71%, P 26%", "motion": "bends PO₄ groups"}, {"frequency_cm-1": 620, "symmetry": "Au (∥ b)", "relative_intensity": 3, "raman_active": false, "kinetic_energy": "O 66%, P 28%", "motion": "bends PO₄ groups"}, {"frequency_cm-1": 625, "symmetry": "Ag", "relative_intensity": null, "raman_active": true, "kinetic_energy": "O 71%, P 17%", "motion": "bends PO₄ groups"}, {"frequency_cm-1": 628, "symmetry": "Au (∥ b)", "relative_intensity": 0, "raman_active": false, "kinetic_energy": "O 61%, P 29%", "motion": "bends PO₄ groups"}, {"frequency_cm-1": 630, "symmetry": "Bu (⊥ b)", "relative_intensity": 11, "raman_active": false, "kinetic_energy": "O 68%, P 21%", "motion": "bends PO₄ groups"}, {"frequency_cm-1": 632, "symmetry": "Bg", "relative_intensity": null, "raman_active": true, "kinetic_energy": "O 63%, P 27%", "motion": "bends PO₄ groups"}, {"frequency_cm-1": 634, "symmetry": "Bu (⊥ b)", "relative_intensity": 97, "raman_active": false, "kinetic_energy": "O 82%", "motion": "stretches Ti–O"}, {"frequency_cm-1": 638, "symmetry": "Ag", "relative_intensity": null, "raman_active": true, "kinetic_energy": "O 80%", "motion": "stretches Ti–O"}, {"frequency_cm-1": 777, "symmetry": "Au (∥ b)", "relative_intensity": 5, "raman_active": false, "kinetic_energy": "O 76%, Ti 23%", "motion": "stretches Ti–O"}, {"frequency_cm-1": 784, "symmetry": "Bg", "relative_intensity": null, "raman_active": true, "kinetic_energy": "O 75%, Ti 23%", "motion": "stretches Ti–O"}, {"frequency_cm-1": 989, "symmetry": "Ag", "relative_intensity": null, "raman_active": true, "kinetic_energy": "O 62%, P 37%", "motion": "stretches P–O antisymmetrically"}, {"frequency_cm-1": 991, "symmetry": "Bu (⊥ b)", "relative_intensity": 73, "raman_active": false, "kinetic_energy": "O 64%, P 35%", "motion": "stretches P–O antisymmetrically"}, {"frequency_cm-1": 991, "symmetry": "Au (∥ b)", "relative_intensity": 28, "raman_active": false, "kinetic_energy": "O 63%, P 37%", "motion": "stretches P–O antisymmetrically"}, {"frequency_cm-1": 996, "symmetry": "Bg", "relative_intensity": null, "raman_active": true, "kinetic_energy": "O 71%, P 28%", "motion": "stretches P–O antisymmetrically"}, {"frequency_cm-1": 1014, "symmetry": "Au (∥ b)", "relative_intensity": 83, "raman_active": false, "kinetic_energy": "O 66%, P 34%", "motion": "stretches P–O antisymmetrically"}, {"frequency_cm-1": 1016, "symmetry": "Ag", "relative_intensity": null, "raman_active": true, "kinetic_energy": "O 64%, P 36%", "motion": "stretches P–O antisymmetrically"}, {"frequency_cm-1": 1021, "symmetry": "Bu (⊥ b)", "relative_intensity": 100, "raman_active": false, "kinetic_energy": "O 64%, P 35%", "motion": "stretches P–O antisymmetrically"}, {"frequency_cm-1": 1039, "symmetry": "Au (∥ b)", "relative_intensity": 21, "raman_active": false, "kinetic_energy": "O 86%", "motion": "stretches P–O"}, {"frequency_cm-1": 1039, "symmetry": "Bg", "relative_intensity": null, "raman_active": true, "kinetic_energy": "O 68%, P 31%", "motion": "stretches P–O antisymmetrically"}, {"frequency_cm-1": 1040, "symmetry": "Ag", "relative_intensity": null, "raman_active": true, "kinetic_energy": "O 66%, P 33%", "motion": "stretches P–O antisymmetrically"}, {"frequency_cm-1": 1049, "symmetry": "Bu (⊥ b)", "relative_intensity": 31, "raman_active": false, "kinetic_energy": "O 92%", "motion": "stretches P–O"}, {"frequency_cm-1": 1062, "symmetry": "Bg", "relative_intensity": null, "raman_active": true, "kinetic_energy": "O 81%, P 17%", "motion": "stretches P–O"}, {"frequency_cm-1": 1067, "symmetry": "Ag", "relative_intensity": null, "raman_active": true, "kinetic_energy": "O 90%", "motion": "stretches P–O"}, {"frequency_cm-1": 1102, "symmetry": "Bg", "relative_intensity": null, "raman_active": true, "kinetic_energy": "O 66%, P 33%", "motion": "stretches P–O antisymmetrically"}, {"frequency_cm-1": 1105, "symmetry": "Au (∥ b)", "relative_intensity": 3, "raman_active": false, "kinetic_energy": "O 71%, P 29%", "motion": "stretches P–O antisymmetrically"}, {"frequency_cm-1": 1112, "symmetry": "Bu (⊥ b)", "relative_intensity": 56, "raman_active": false, "kinetic_energy": "O 65%, P 35%", "motion": "stretches P–O antisymmetrically"}]}, "structure": {"cell": {"a": 7.377, "b": 7.442, "c": 7.334, "beta": 119.29}, "sites": [["Ti", "4e", 0.2658, 0.2239, 0.7901], ["V", "2a", 0, 0, 0], ["P", "4e", 0.2476, 0.6221, 0.9982], ["O", "4e", 0.0589, 0.7482, 0.909], ["O", "4e", 0.2224, 0.0041, 0.3201], ["O", "4e", 0.2309, 0.1621, 1.0026], ["O", "4e", 0.2598, 0.5101, 0.1786], ["O", "4e", 0.4419, 0.7374, 0.0744]], "relaxed_in": "r²SCAN+U (U = 1.4 eV on Ti and 1 eV on V)", "starting_structure": "a guess, made by putting other elements into another crystal's structure, and relaxing or resizing it with learned potentials"}, "ground_state": {"method": "r²SCAN+U", "program": "dft", "energy_above_hull_meV_per_atom": 0, "magnetic_order": "antiferromagnetic", "kind_of_order_is_decided_in_this_method": false}, "notes_on_the_results": {"notes": ["The second strongest line, at 634 cm⁻¹, is 97% as strong as the strongest, so a small error could make them change places.", "The Born charges, as means over directions and each element's atoms, are 5.49 for Ti, 1.35 for V, 4.65 for P and −2.16 for O. A line's dipole needn't follow from the mean Born charges, since their principal values run from 0.64 to 1.98 for V and from −5.07 to −0.90 for O.", "The remaining notes are on the crystal's structure and ground state.", "The magnetic order is undecided, since the lowest states are too close to rank with confidence.", "The gap depends on the order: in r²SCAN+U and on the same k-points, another state, with a net moment of 3.0 μB per formula unit, has a gap that is 0.06 eV narrower."]}, "run_times": {"this_property": ["r²SCAN+U finite-difference Γ-point phonons with their ground state (30 atoms, 72 k-points, spin-polarised): 61 min on 16 vCPUs (Intel Xeon).", "r²SCAN+U single point with Berry-phase polarisation, 46 runs (30 atoms, 5×5×5 k-mesh, spin-polarised): 68 s to 2.9 min each on 16 vCPUs (Intel Xeon), summing to 82 min.", "HSE06 single point (30 atoms, 3×3×3 k-mesh, spin-polarised): 96 s on 16 vCPUs (Intel Xeon).", "HSE06 DFPT permittivity and Born charges with their ground state (30 atoms, 3×3×3 k-mesh, further k-points of its own for the field's response, spin-polarised): 23 min on 32 vCPUs (Intel Xeon).", "Together these used 51 vCPU-hours."]}}